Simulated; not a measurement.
{"formula": "Ca3CoRhO6", "space_group": "P-1", "property": "effective masses", "method": {"name": "r²SCAN+U without spin–orbit coupling or phonons, as the bare bands' conductivity masses, averaged over each edge's carriers at 300 K", "program": "The DFT code and BoltzTraP2 26.3.1"}, "notes": ["A carrier's mass is the harmonic mean over directions.", "The distance to the next band is the least at one k-point, among the states within 0.1 eV of the edge.", "The moments are held in their order, which a real crystal may have lost at 300 K. Another order, even of nearly the same energy, can halve or double a heavy mass.", "Values are capped at 50 mₑ. A heavier mass is only rough, and the interpolation's noise can make it far too light.", "These masses can depend strongly on the U, and with the same U two codes differed by a quarter in one of our tests. Real carriers in such a crystal may hop as small polarons, which are left out.", "The remaining notes are on the crystal's structure and ground state.", "r²SCAN+U can choose the wrong magnetic order, or give one to a crystal that really has none.", "With a U, an order of the d orbitals can distort a crystal far more than it really does."], "caution": "Some of these results are doubtful; see the notes after them.", "values": {"electron_mass_mₑ": 21, "electron_masses_by_direction_mₑ": {"at 47° from the normal to the ab plane": 11, "at 41° from c": 26, "at 40° from b": "over 50"}, "electron_density_of_states_mass_mₑ": 10, "effective_density_of_conduction_states_at_300_K_per_cm3": 8.5e+20, "distance_to_the_next_conduction_band_of_its_spin_eV": 0.0, "hole_mass_mₑ": 7.2, "hole_masses_by_direction_mₑ": {"at 13° from c": 5.1, "at 21° from the normal to the ac plane": 7.8, "at 17° from a": 11}, "hole_density_of_states_mass_mₑ": 5.1, "effective_density_of_valence_states_at_300_K_per_cm3": 2.9e+20, "distance_to_the_next_valence_band_of_its_spin_eV": 0.01}, "structure": {"cell": {"a": 6.339, "b": 6.419, "c": 6.425, "alpha": 91.47, "beta": 91.88, "gamma": 91.81}, "sites": [["Ca", "2i", 0.1174, 0.385, 0.7482], ["Ca", "2i", 0.2503, 0.8861, 0.6136], ["Ca", "2i", 0.383, 0.7523, 0.1144], ["Co", "2i", 0.2489, 0.2571, 0.2446], ["Rh", "1a", 0, 0, 0], ["Rh", "1h", 0.5, 0.5, 0.5], ["O", "2i", 0.0376, 0.7015, 0.9084], ["O", "2i", 0.0896, 0.9581, 0.2945], ["O", "2i", 0.2039, 0.5509, 0.4152], ["O", "2i", 0.2954, 0.0846, 0.9482], ["O", "2i", 0.4114, 0.2058, 0.5439], ["O", "2i", 0.4631, 0.592, 0.7981]], "relaxed_in": "r²SCAN+U (U = 2.3 eV on Co)", "starting_structure": "a calculated one from the Materials Project"}, "ground_state": {"method": "r²SCAN+U", "program": "dft", "energy_above_hull_meV_per_atom": 20, "magnetic_order": "antiferromagnetic", "kind_of_order_is_decided_in_this_method": false}, "notes_on_the_results": {"notes": ["Electrons: 11.2 mₑ at 47° from the normal to the ab plane, 25.5 at 41° from c and 78 at 40° from b, with a harmonic mean of 21.3. Their density-of-states mass, with all bands and valleys, is 10.4 mₑ. At the edge's own wavevector, the next band of its spin lies 0.11 eV higher. Among the states within 0.1 eV of the edge, that vertical distance falls to zero.", "HSE06 puts a band edge in another valley, so the masses may differ from these.", "The gap of these bands, 0.34 eV, is well under HSE06's, 1.61, but HSE06 can overstate the gaps of such compounds, so either may be the nearer.", "The real crystal may be a metal, without these band edges.", "The magnetic cell is twice as large as the crystal's primitive cell. That folds the bands, so the next band can be the same one, brought from another wavevector.", "The remaining notes are on the crystal's structure and ground state.", "The crystal's structure is within 0.1 Å of space group C2/c.", "The crystal's relaxation began in space group R-3c with 22 atoms in the primitive cell, and didn't keep that symmetry.", "The magnetic order is undecided, since the lowest states are too close to rank with confidence.", "The crystal has moments on Rh, which has no U, and in our tests on such compounds the gap in r²SCAN+U was typically a third of HSE06's.", "The ground state leaves out spin–orbit coupling, which is strong on Rh, and can change or remove the moments, and with them the order and any gap."], "on_the_method": {"known_error": "We have no test on magnets or on bands as narrow as its electrons' and holes', whose masses depend strongly on the functional and the U, and whose real carriers often hop as small polarons."}}, "run_times": {"this_property": ["r²SCAN+U single point with band energies, 7 runs (44 atoms, 72 k-points, spin-polarised): from 60 s (bands at 7 k-points) to 8.0 min (bands at 301 k-points) on 16 vCPUs, summing to 25 min.", "BoltzTraP2, band interpolation and Boltzmann transport (44 atoms, 20 bands, 326 irreducible k-points): 7 s on 4 vCPUs (AMD EPYC).", "Together these used 6.6 vCPU-hours."]}}